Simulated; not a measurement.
{"formula": "Sr4GeS5", "space_group": "I4", "property": "large polarons", "method": {"name": "r²SCAN+rVV10, by Fröhlich's model and Feynman's solution of it, from the band masses, the Born charges and the vibrations at Γ, with the response to a field in r²SCAN", "program": "dft", "known_error": "In our tests on six simple semiconductors and halides, the electrons' coupling lay within 20% of the value that follows from measurements in five (listed by Devreese, arXiv:cond-mat/0004497) and was half of it in CuCl (whose measured phonon we took from memory), and holes, edges of d or f bands and compounds of Pb, Bi or Po weren't tested."}, "notes": ["The remaining notes are on the crystal's structure and ground state.", "The gap in r²SCAN+rVV10 is typically 20 to 30% too narrow, by our tests."], "caution": "Some of these results are doubtful; see the notes after them.", "values": {"electron_frohlich_coupling": null, "electron_polaron_binding_meV": null, "electron_polaron_mass_m_e": null, "hole_frohlich_coupling": null, "hole_polaron_binding_meV": null, "hole_polaron_mass_m_e": null, "mean_longitudinal_polar_phonon_meV": null}, "structure": {"cell": {"a": 9.37, "c": 5.976}, "sites": [["Sr", "8c", 0.1006, 0.2996, 0], ["Ge", "2a", 0, 0, 0.4682], ["S", "2a", 0, 0, 0.0734], ["S", "8c", 0.0974, 0.2937, 0.4987]], "relaxed_in": "r²SCAN+rVV10", "starting_structure": "a calculated one from the Alexandria database"}, "ground_state": {"method": "r²SCAN+rVV10", "program": "dft", "energy_above_hull_meV_per_atom": 69, "magnetic_order": "none"}, "notes_on_the_results": {"notes": ["A vibration at Γ is imaginary, at 36i cm⁻¹, so the crystal would distort. That vibration's kinetic energy is 66% Ge and 26% S. The model can't be solved with that vibration. ε∞, which doesn't depend on the vibrations, is 5.18."]}, "run_times": {"this_property": ["r²SCAN+rVV10 finite-difference Γ-point phonons with their ground state (10 atoms, 81 k-points): 62 s on 16 vCPUs (Intel Xeon).", "r²SCAN DFPT permittivity and Born charges with their ground state (10 atoms, 81 k-points, further k-points of its own for the field's response): 35 s on 16 vCPUs (AMD EPYC).", "r²SCAN+rVV10 single point with band energies, 6 runs (10 atoms, 32 k-points): from 6 s (bands at 6 k-points) to 20 s (bands at 49 k-points) on 4 vCPUs, summing to 63 s.", "r²SCAN+rVV10 single point with band energies (10 atoms, 32 k-points, bands at 98 k-points): 12 s on 16 vCPUs (AMD EPYC).", "Together these used 33 vCPU-minutes."]}}